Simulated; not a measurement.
{"formula": "C14H14O2S", "space_group": "Pc", "property": "Bader charges", "method": {"name": "r²SCAN+rVV10, with Bader's analysis of the density", "program": "our DFT code", "known_error": "In our tests on over 100 crystals, our DFT code's and VASP's mean charges of an element differed by 0.01 e in the median, and by about 0.3 e at most, in perchlorates, where our DFT code's match a calculation with all the electrons."}, "notes": ["Sites are numbered by element in the order of the structure's list, and are given only where an element's atoms differ by 0.05 e or more.", "A Bader charge is not an oxidation state: in a salt it's usually smaller, and in an alloy it also counts how the atoms share the space.", "Our own script averages the atoms' charges, and gives any maximum of the density on a bond between two like atoms of a non-metal or metalloid to those atoms.", "The remaining notes are on the crystal's structure and ground state.", "In a crystal of molecules, the gap in r²SCAN+rVV10 was typically 35 to 45% narrower than by G₀W₀ in our tests."], "structure": {"cell": {"a": 7.369, "b": 5.574, "c": 15.409, "beta": 116.84}, "sites": [["C", "2a", 0, 0.0057, 0], ["C", "2a", 0.0416, 0.1711, 0.4477], ["C", "2a", 0.0524, 0.0337, 0.5974], ["C", "2a", 0.1359, 0.3856, 0.4909], ["C", "2a", 0.1454, 0.2481, 0.6415], ["C", "2a", 0.1877, 0.4223, 0.5885], ["C", "2a", 0.4923, 0.1226, 0.9906], ["C", "2a", 0.5482, 0.3256, 0.9559], ["C", "2a", 0.5472, 0.0994, 0.0892], ["C", "2a", 0.5713, 0.1331, 0.2884], ["C", "2a", 0.6619, 0.5042, 0.0206], ["C", "2a", 0.6588, 0.2802, 0.1542], ["C", "2a", 0.717, 0.4816, 0.119], ["C", "2a", 0.7186, 0.2661, 0.2614], ["H", "2a", 0.0204, 0.1022, 0.1389], ["H", "2a", 0.1684, 0.5199, 0.4489], ["H", "2a", 0.1811, 0.2805, 0.7169], ["H", "2a", 0.2596, 0.4106, 0.1224], ["H", "2a", 0.4051, 0.0186, 0.4407], ["H", "2a", 0.4235, 0.2219, 0.2572], ["H", "2a", 0.5023, 0.345, 0.8787], ["H", "2a", 0.5008, 0.0597, 0.6144], ["H", "2a", 0.5495, 0.0511, 0.7619], ["H", "2a", 0.6265, 0.1273, 0.3669], ["H", "2a", 0.7081, 0.3371, 0.4951], ["H", "2a", 0.7491, 0.4477, 0.292], ["H", "2a", 0.8044, 0.3783, 0.6693], ["H", "2a", 0.9278, 0.1714, 0.9647], ["O", "2a", 0.1086, 0.2553, 0.2978], ["O", "2a", 0.9441, 0.1314, 0.8038], ["S", "2a", 0.9691, 0.1245, 0.3229]], "relaxed_in": "r²SCAN+rVV10", "starting_structure": "a measured one from the Crystallography Open Database"}, "values": {"mean_charges_e": {"C": -0.05, "H": 0.07, "O": -1.38, "S": 2.58}, "charges_of_unlike_sites_e": {"C1": -0.03, "C2": -0.23, "C3": -0.03, "C4": -0.03, "C5": -0.04, "C6": -0.03, "C7": -0.04, "C8": -0.04, "C9": -0.04, "C10": -0.02, "C11": -0.04, "C12": -0.03, "C13": -0.04, "C14": -0.1, "H1": 0.1, "H2": 0.11, "H3": 0.08, "H4": 0.06, "H5": 0.06, "H6": 0.05, "H7": 0.04, "H8": 0.06, "H9": 0.03, "H10": 0.03, "H11": 0.05, "H12": 0.07, "H13": 0.1, "H14": 0.09}, "mean_basin_volumes_Å3": {"C": 10.6, "H": 6.3, "O": 18.9, "S": 6.8}}, "ground_state": {"method": "r²SCAN+rVV10", "program": "our DFT code", "energy_above_hull_meV_per_atom": 171, "magnetic_order": "none"}, "notes_on_the_results": {"notes": ["The remaining notes are on the crystal's structure and ground state.", "Its volume ends 5% smaller than in the measured structure from which it began. The calculation leaves out thermal and zero-point expansion."]}, "run_times": {"this_property": ["Our DFT code, r²SCAN+rVV10 single point with Bader charges (62 atoms, 80 k-points): 49 s on 16 vCPUs (Intel Xeon)."]}}